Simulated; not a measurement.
{"formula": "Cu2ZnSiSe2S2", "space_group": "C2", "property": "piezoelectric response", "method": {"name": "r²SCAN, from the Berry phases and stresses of strained cells, the Born charges and the vibrations at Γ, at 0 K", "program": "dft", "known_error": "In our tests of r²SCAN on three crystals like wurtzite, d₃₃ was 2 to 20% from the measured one, and a soft crystal's coefficients, or those whose electrons' and atoms' parts largely cancel, can be much further off."}, "notes": ["The coefficients are the independent ones of one domain, in Voigt's notation, with x along a and y in the plane of a and b. e is for a held strain, and d for a free crystal. Both change sign in the inverted crystal.", "The remaining notes are on the crystal's structure and ground state.", "r²SCAN puts Cu's and Ag's filled d levels too high, so such a compound's gap is typically 0.6 to 1.1 eV too narrow, and can close."], "caution": "Some of these results are doubtful; see the notes after them.", "structure": {"cell": {"a": 12.006, "b": 5.363, "c": 5.373, "beta": 116.04}, "sites": [["Cu", "4c", 0.2502, 0, 0.2811], ["Zn", "2a", 0, 0.4911, 0], ["Si", "2b", 0, 0.0148, 0.5], ["Se", "4c", 0.1277, 0.7682, 0.8631], ["S", "4c", 0.1204, 0.2381, 0.3859]], "relaxed_in": "r²SCAN", "starting_structure": "a calculated one from the Open Quantum Materials Database"}, "values": {"largest_longitudinal_e_C_per_m2": 0.06, "largest_longitudinal_d_pC_per_N": 0.7, "largest_shear_d_pC_per_N": 1.6, "size_of_hydrostatic_d_pC_per_N": 0.2, "largest_longitudinal_g_mV_m_per_N": 8.1, "largest_thickness_coupling_k2_percent": 0.0, "largest_shear_thickness_coupling_k2_percent": 0.1, "largest_clamped_film_e31f_C_per_m2": 0.08, "largest_harvesting_figure_GPa": 0.08, "e_C_per_m2": {"e14": 0.0, "e16": 0.04, "e21": 0.06, "e22": 0.02, "e23": -0.03, "e25": -0.02, "e34": -0.06, "e36": -0.05}, "d_pC_per_N": {"d14": 0.0, "d16": 0.8, "d21": 0.6, "d22": 0.2, "d23": -0.6, "d25": -0.2, "d34": -1.3, "d36": -1.0}, "elastic_constants_GPa": {"C11": 125, "C12": 65.7, "C13": 49.6, "C22": 109, "C23": 65.3, "C33": 123, "C44": 46.8, "C55": 31.8, "C66": 47.9, "C15": -13.2, "C25": 0.3, "C35": 11.0, "C46": 0.8}}, "ground_state": {"method": "r²SCAN", "program": "dft", "energy_above_hull_meV_per_atom": 10, "magnetic_order": "none"}, "notes_on_the_results": {"notes": ["The longitudinal e is largest in size along (x, y, z) = (−0.76, 0.62, 0.17), at +0.06 C/m². Of that, −0.70 comes from the electrons with the atoms held, and +0.76 from the atoms' shifts.", "A plate's most nearly longitudinal thickness vibration has a coupling k² of under 0.1%, however the plate is cut. A shear thickness vibration's k² is up to 0.1%, with the normal along (x, y, z) = (0.23, 0.00, 0.97). Its motion is along (x, y, z) = (0.00, 1.00, 0.00), with an e of 0.07 C/m² in size and a stiffness at zero field of 47.2 GPa. The static permittivity along that normal is 9.9.", "In a film that its substrate holds in the plane, the transverse coefficient e₃₁,f, which is the charge on its faces for a stretch in the plane, is up to 0.08 C/m² in size, with the film's normal along (x, y, z) = (−0.46, 0.17, 0.87). With that normal, e₃₁,f is +0.08 C/m² for a stretch along (x, y, z) = (−0.56, 0.70, −0.44), against −0.07 for one across that. Of the +0.08, −0.60 comes from the electrons with the atoms held, and +0.68 from the atoms' shifts. The harvesting figure e₃₁,f²/ε is up to 0.08 GPa, with the normal along (x, y, z) = (−0.47, 0.17, 0.87), where the film's relative permittivity is 10.1.", "In size, the largest longitudinal d is 0.7 pC/N, along (x, y, z) = (0.15, 0.55, 0.82). The largest voltage coefficient g of a plate with electrodes on its faces, which is d over the free crystal's permittivity, both along its normal, is 8.1 mV m/N, along (x, y, z) = (0.16, 0.55, 0.82). The largest shear coefficient of any cut is 1.6 pC/N in size, with the field along (x, y, z) = (−0.53, 0.00, 0.85), and the shear in the plane normal to the field. The hydrostatic coefficient, which is the polarisation that an equal pressure on all sides gives, is 0.2 pC/N in size. For a field along the polar axis, in whichever sense gives the larger result, the least of the three principal strain coefficients is −0.6 pC/N. That is no further from zero than its error of 0.8 pC/N, so its sign isn't settled.", "No total e here reaches 0.1 C/m², and two programs' values can differ by 0.02 C/m², so e and the figures that follow from it are rough."]}, "run_times": {"this_property": ["r²SCAN DFPT Γ-point phonons, permittivity and Born charges with their ground state (8 atoms, 128 k-points, further k-points of its own for the field's response): 6 s on one H100 GPU.", "r²SCAN single point with Berry-phase polarisation, 8 runs (8 atoms, 6×6×6 k-mesh): 29 s to 2.5 min each on 4 vCPUs, summing to 11 min.", "r²SCAN single point with Berry-phase polarisation (8 atoms, 6×6×6 k-mesh): 4 s on one H100 GPU.", "Together these used 42 vCPU-minutes and 10 s of an H100."]}}